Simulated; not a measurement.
{"formula": "V6O13", "space_group": "Fmmm", "property": "magnetic ground state among collinear orders", "method": {"name": "r²SCAN", "program": "dft", "known_error": "On oxides and halides that come out as metals without a U in our tests, it told rightly whether a magnet has a net moment or is an antiferromagnet in 25 of 44, and gave moments to 32 of 38 that have no magnetic order. Its competing phases and elements may have used one too. Put on one zero, their energies agreed within 0.13 meV per atom in nine of ten, but about one magnetic run in fifty ended in another state."}, "notes": ["The moments are spins alone, and a site's is that within a sphere whose radius is about 0.4 of its atom's shortest bond.", "A label such as V1 counts that element's sites, in the structure's order.", "A real form can lie above another if it is made at high pressure or temperature. DFT can also misrank two forms, as r²SCAN puts rutile above anatase, and hcp Co above bcc.", "Without a U, r²SCAN can turn an insulating oxide or halide with moments into a metal.", "r²SCAN can give a metal moments that are too large, or that the real one lacks, and can choose the wrong order."], "caution": "Some of these results are doubtful; see the notes after them.", "structure": {"cell": {"a": 3.672, "b": 11.813, "c": 19.821}, "sites": [["V", "8h", 0, 0.1483, 0], ["V", "16m", 0, 0.147, 0.1818], ["O", "4a", 0, 0, 0], ["O", "8h", 0, 0.3214, 0], ["O", "8i", 0, 0, 0.1968], ["O", "16m", 0, 0.1517, 0.099], ["O", "16m", 0, 0.1766, 0.2985]], "relaxed_in": "r²SCAN", "starting_structure": "a calculated one from the Materials Project"}, "values": {"magnetic_order": "antiferromagnetic", "kind_of_order_is_decided_in_this_method": false, "net_moment_μB_per_formula_unit": 0.0, "site_moments_μB": {"V1": [0.77, -0.77], "V2": [0.44, -0.44], "O1": [0.15, -0.15], "O2": [0.07, -0.07], "O3": [0.1, -0.1], "O4": [0.07, -0.07]}, "list_of_orders": [{"order": "the ground state's order (spins opposed in none of the V1–V1 pairs at 3.02 Å, all of the V2–V2 pairs at 3.27 Å and none of the V1–V2 pairs at 3.60 Å)", "energy_meV_per_magnetic_atom": -1.3}, {"order": "parallel spins", "energy_meV_per_magnetic_atom": 0}, {"order": "spins opposed in all of the V1–V1 pairs at 3.02 Å, all of the V2–V2 pairs at 3.27 Å and none of the V1–V2 pairs at 3.60 Å", "energy_meV_per_magnetic_atom": 2.3}]}, "ground_state": {"method": "r²SCAN", "program": "dft", "energy_above_hull_meV_per_atom": 11}, "notes_on_the_results": {"notes": ["By their coarse meshes of k-points, the list's energies can be several meV off.", "The crystal lies 11 meV per atom above another structure of this formula, one from the Materials Project in space group C2/m.", "The magnetic order is undecided, since the lowest states are too close to rank with confidence. One of them has a net moment of 4.0 μB per formula unit, and the values are for another. Spins are parallel out to 3.05 Å, and opposed in all of the V2–V2 pairs at 3.27 Å and in none at 3.47 Å. The spins form (001) layers 2.7 to 3.6 Å apart, three up and three down. The pairs that O bridges at over 140° are V–O–V at 3.47 to 3.67 Å (148 to 180°), all parallel.", "This is the lowest state found from 31 collinear starts. The list's distances and energies, per V, are from rougher runs with fewer k-points, on the structure relaxed from parallel spins. With the full k-points, and relaxed only where that promised a gain, this state lies 1.3 meV per V below parallel spins. Relaxing this order promised next to no gain, so its structure is the one to which the parallel start relaxed. The list leaves out further states, from +4.4 up."]}}